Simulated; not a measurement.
{"formula": "TmPS", "space_group": "Pnma", "property": "electric field gradients and quadrupole couplings", "method": {"name": "r²SCAN", "program": "our DFT code", "known_error": "In our tests on 74 crystals, 83 quadrupole couplings of various elements lay typically 10% from the measured ones, and within 25% four times in five, though small ones can be far off."}, "notes": ["The gradients are for atoms at rest. Vzz is the tensor's principal value of largest size. A coupling is the size of eQVzz/h, for the isotope's tabulated quadrupole moment Q (Stone, IAEA, INDC(NDS)-0833, 2021). A site's number counts its element's sites in the structure's order.", "Any hyperfine field from the 4f moments of Tm is left out.", "The remaining notes are on the crystal's structure and ground state.", "Tm is calculated as trivalent, with its 4f electrons held in the core, so their moment and levels are left out. Its PAW file is pslibrary's, regenerated with an added f projector that was set by agreement with VASP.", "Tm's empty 4f level may really lie below the conduction band, and narrow the gap."], "caution": "Some of these results are doubtful; see the notes after them.", "structure": {"cell": {"a": 5.278, "b": 5.251, "c": 16.497}, "sites": [["Tm", "4c", 0.0119, 0.25, 0.1462], ["Tm", "4c", 0.4856, 0.25, 0.8617], ["P", "8d", 0.2095, 0.5355, 0.9974], ["S", "4c", 0.0086, 0.25, 0.3154], ["S", "4c", 0.487, 0.25, 0.6889]], "relaxed_in": "r²SCAN", "starting_structure": "a calculated one from the Materials Project"}, "values": {"sites": {"Tm1": {"Vzz_1e21_V_per_m2": null}, "Tm2": {"Vzz_1e21_V_per_m2": null}, "P": {"Vzz_1e21_V_per_m2": -11.4, "asymmetry": 0.55}, "S1": {"Vzz_1e21_V_per_m2": -2.2, "asymmetry": 0.14, "Vzz_axis": "along c (towards a neighbouring Tm)", "isotope": "33S", "quadrupole_coupling_size_MHz": 3.69, "highest_NQR_line_MHz": 1.85}, "S2": {"Vzz_1e21_V_per_m2": -1.95, "asymmetry": 0.55, "Vzz_axis": "towards a neighbouring Tm", "isotope": "33S", "quadrupole_coupling_size_MHz": 3.28, "highest_NQR_line_MHz": 1.72}}}, "ground_state": {"method": "r²SCAN", "program": "our DFT code", "energy_above_hull_meV_per_atom": 0, "magnetic_order_without_4f_moments": "none"}, "notes_on_the_results": {"notes": ["In 10²¹ V/m², Vzz comes out as +7.38 (asymmetry 0.17) at Tm1 and +7.05 (asymmetry 0.40) at Tm2. That isn't given as a value, since the 4f electrons are frozen as a round shell, which leaves out their own gradient.", "By Löwdin's projections, S1's p orbital along the axis of Vzz holds 1.62 electrons, and the two across it 1.56 each on average; S2's p orbital along the axis of Vzz holds 1.61 electrons, and the two across it 1.56 each on average. These counts move charge from anions to cations, so they compare only between sites with like neighbours, and to about 0.03 electron. In our tests an imbalance of under 0.2 electron followed the gradient poorly.", "The remaining notes are on the crystal's structure and ground state.", "In r²SCAN, a gap as narrow as this crystal's is often half the real one, or less."]}, "run_times": {"this_property": ["Our DFT code, r²SCAN single point with electric field gradients (24 atoms, 100 k-points): 8 s on 16 vCPUs (AMD EPYC).", "Our DFT code, r²SCAN single point (24 atoms, 100 k-points): 13 s on 16 vCPUs (AMD EPYC).", "Together these used 5.6 vCPU-minutes."]}}